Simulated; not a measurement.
{"formula": "Ba2HfRuO6", "space_group": "Fm-3m", "property": "magnetic ground state among collinear orders", "method": {"name": "r²SCAN", "program": "dft", "known_error": "On oxides and halides that come out as metals without a U in our tests, it told rightly whether a magnet has a net moment or is an antiferromagnet in 25 of 44, and gave moments to 32 of 38 that have no magnetic order. Its competing phases and elements may have used any of our builds. Put on one zero, their energies agreed within 0.13 meV per atom in nine of ten, but about one magnetic run in fifty ended in another state."}, "notes": ["The moments are spins alone, and a site's is that within a sphere whose radius is about 0.4 of its atom's shortest bond. That holds only a third to three quarters of a 4d or 5d ion's spin.", "The values with spin–orbit coupling rest on a further run, with no atom moved and the spins started along c. All the others leave it out.", "Without a U, r²SCAN can turn an insulating oxide or halide with moments into a metal.", "The magnetic orders were compared without spin–orbit coupling, which is strong on Ru, and can change which is lowest.", "r²SCAN can give a metal moments that are too large, or that the real one lacks, and can choose the wrong order."], "caution": "Some of these results are doubtful; see the notes after them.", "structure": {"cell": {"a": 8.171}, "sites": [["Ba", "8c", 0.25, 0.25, 0.25], ["Hf", "4a", 0, 0, 0], ["Ru", "4b", 0.5, 0.5, 0.5], ["O", "24e", 0.2543, 0, 0]], "relaxed_in": "r²SCAN", "starting_structure": "a calculated one from the Alexandria database"}, "values": {"magnetic_order": "ferromagnetic", "kind_of_order_is_decided_in_this_method": true, "net_moment_μB_per_formula_unit": 2.0, "magnetisation_T": 0.17, "site_moments_μB": {"Ru": 1.13, "O": 0.09}, "spin_polarisation_at_fermi_level_percent": -100, "whole_band_gap_of_the_insulating_spin_eV": 2.71, "with_spin_orbit": {"sizes_of_spin_moments_μB": {"Ru": 1.13}, "net_spin_moment_μB_per_formula_unit": 1.99}, "without_it_on_the_same_k_points": {"sizes_of_spin_moments_μB": {"Ru": 1.13}, "net_spin_moment_μB_per_formula_unit": 2.0}, "list_of_orders": [{"order": "parallel spins", "energy_meV_per_magnetic_atom": 0}, {"order": "spins opposed in 1/4 of the Ru–Ru pairs at 5.78 Å", "energy_meV_per_magnetic_atom": 31}, {"order": "spins opposed in half of the Ru–Ru pairs at 5.78 Å", "energy_meV_per_magnetic_atom": 64}, {"order": "spins opposed in 2/3 of the Ru–Ru pairs at 5.78 Å", "energy_meV_per_magnetic_atom": 119}]}, "ground_state": {"method": "r²SCAN", "program": "dft", "energy_above_hull_meV_per_atom": 10}, "notes_on_the_results": {"notes": ["By their coarse meshes of k-points, the list's energies can be several meV off.", "The polarisation is averaged over about 0.1 eV, and is negative since it favours the minority spin.", "This is the lowest state found from nine collinear starts. The list's distances and energies, per Ru, are from rougher runs with fewer k-points, on the structure relaxed from parallel spins. With the two compared states relaxed and with the full k-points, the best other state of short period (spins opposed in 2/3 of the pairs at 5.78 Å) lies 47 meV per Ru higher. An order that turns over less often, as with two layers up and two down, or unevenly, as with one spin in four, lies closer to parallel spins, at +33 meV per Ru with the full k-points, but isn't counted as the best other state. The list leaves out the state without moments, which lies at +470.", "The Ru ions lie on a symmetry axis and, by a rough count from the net moment, may have their d level partly filled. Uniform strains that split it led to no clearly lower state, but no run started from a Jahn–Teller distortion that alternates from ion to ion. So r²SCAN could have missed a gap that needs such a distortion, or an order of the orbitals or charges.", "It is a half-metal, with its gap in the majority spin."]}}